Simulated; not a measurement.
{"reaction": "[Sc(HO₂)₂(H₂O)₄]⁺ + HO₂⁻ ⇌ [Sc(HO₂)₃(H₂O)₃] + H₂O", "what": "Binding of HO₂⁻, to give Sc(III) with 3 × peroxide, at a net charge of 0", "ligand": {"name": "peroxide", "as_a_neutral_molecule": "H₂O₂", "SMILES_without_its_movable_protons,_and_with_its_donors_numbered": "[O-:1][O-:2]"}, "about": "An equilibrium in water at 25 °C and infinite dilution, of the sort that decides what wet etches, cleans and polishes dissolve and keep in solution. A complex here has one central atom, and is given in its lowest form found, with whatever number of bound waters that has. Ions and ligands are crossed to fill series, so many of these species would really precipitate, polymerise or react further, or form too slowly to be seen, and none of that is considered.", "series": ["Binding of HO₂⁻, to give M(III) with 3 × peroxide, at a net charge of 0", "Binding of L, with a charge of −1, to give Sc(III) with 3 × L, at a net charge of 0", "Binding of HO₂⁻, to give Sc(III) with n × peroxide, at a net charge of +3 − n"], "method": {"solvent": "There are two models of the water, both inside a continuum. The fuller one gives each solute 12 explicit outer waters, beyond any that are bound to its centre. The other has no outer waters. The continuum has no hydrogen bonds, and hydrates small or highly charged ions too weakly, so without outer waters a reaction that neutralises charge is often too favourable by many powers of ten.", "structures": "The learned potential OrbMol-v2, with a cheap continuum and corrections from DFT, searched the number of bound waters, the donors, the protons' places, the shape and the conformation. The lowest forms were then relaxed in B3LYP-D4 by PySCF, in C-PCM water with SMD's radii, with def2-SVP on H to F, def2-TZVP on heavier atoms (less the main groups' f functions), and diffuse functions on N, chalcogens and halogens. They were ranked by their free energy in ωB97M-V, the main method, less 8 kJ/mol for each bound water, which is our estimate of its gain from outer waters. The lowest was given outer waters, as were any close second and any likely form with one or two more bound waters, which may last only among outer ones. The lowest of those was then taken, by that method and the potential's vibrations, or by DFT's own where those were in doubt. It's used in every method. The model with no outer waters uses the form from which that cluster was begun, which needn't be its own lowest. Except under its clusters, a species is described below as it is with no outer waters.", "outer_waters": "The learned potential searched about 250 arrangements of the outer waters on that form, and B3LYP-D4 relaxed the whole of the likeliest cluster in which the solute keeps its protons and ligands. Its vibrations are from one-sided differences of DFT's forces, less the potential's estimate of their anharmonic error. A solute X has the chemical potential of X(H₂O)₁₂, less that of (H₂O)₁₂ at a twelfth of the liquid's concentration. One minimum so stands for the liquid's many arrangements. Bound waters may come off as it relaxes, which leaves more than 12 outer ones, and those further ones are subtracted at water's own chemical potential. The solute's conformation isn't searched again among the waters, so it may keep an inner hydrogen bond that they would really open. A free ligand, or an ion with only water's ligands, usually has the mean of two or three independent searches. Any CCSD(T) value with outer waters is ωB97M-V's, plus what CCSD(T) changes in the reaction without them, in which each proton is for this counted as H₃O⁺ less H₂O. There is none if a species has another form among the waters.", "free_energies": "All methods share the terms for nuclear motion: a rigid rotor with B3LYP-D4's unscaled harmonic vibrations, from differences of its forces, with Grimme's free-rotor entropy for modes under about 100 cm⁻¹. Small imaginary wavenumbers, which waters' nearly free turns often give, count as real. The terms include the spin's multiplicity and the symmetry number, which for a complex and its clusters is that of its donors on the nearest ideal polyhedron, halved if it's chiral and its ligand isn't. A linear complex has the whole molecule's, if that is larger. Other forms, conformers and orbital degeneracy aren't counted. Solutes are at 1 mol/L, and water is the pure liquid.", "energies": "Final energies are single points by PySCF, in the def2-TZVPD basis with density fitting, in SMD's continuum of water at 25 °C, with SMD18's radii for Br and I and at least 2 Å for each metal. Elements past Kr have def2's scalar-relativistic core potentials, and there is no other relativity, no spin–orbit coupling and no counterpoise correction. The second continuum is C-PCM, with 1.2 times the van der Waals radii (1.32 Å for H, and at least 2.4 Å for metals) and no surface tensions. The values in a vacuum are on the same structures. There most ions with two or more negative charges don't bind their last electrons, which only the basis holds in. CCSD(T) is a composite estimate of its basis limit in a vacuum, with ωB97M-V's solvation energy added: Hartree–Fock in quadruple zeta, MP2's correlation extrapolated from triple and quadruple zeta (both by PySCF), and Psi4's DLPNO-CCSD(T) less its local MP2 in triple zeta, with its normal cut-offs, but for a tight one on pairs and looser ones on triples. The bases are jun-cc-pV(n+d)Z for H, B to F and Al to Cl, cc-pwCVnZ for the d block, and aug-cc-pwCVnZ less its highest diffuse shell for the heavier p block, with core potentials from Cu on. The d block's outer cores and the heavier p block's d shells are correlated, and other cores are frozen. On 14 small reactions of ours, the local approximation was 0.014 eV (0.6% of their mean size) from canonical CCSD(T) on average, and at most 0.04 eV (3%), and bound every complex a little too weakly.", "water": "With outer waters, a water molecule's chemical potential is the step from (H₂O)₁₂ to (H₂O)₁₃, by the means of about 16 searches of each. Without them, it's that of one molecule in the continuum, at 55.34 mol/L.", "properties": "Charges, spins and Wiberg's bond orders are of ωB97M-V's orbitals in SMD, in intrinsic atomic orbitals that are built on the free atoms' Hartree–Fock orbitals. The frontier levels are that calculation's too, where the lowest empty one is often a diffuse state, and the dipole is about the centre of mass.", "tests": "Of 464 species that were searched again with twice the starts, 13 came out over 14 kJ/mol lower with outer waters, which is 2.5 powers of ten in a constant, and 13 as much higher. The largest fall was 25 kJ/mol. Of 925 searches of outer waters on ions that had several, 1 ended over 25 kJ/mol above their middle one, or the lower of two. Such a stray is left out, but wouldn't be noticed in a complex with a ligand, which nearly always has only one. In 189 reactions with no outer waters, ωB97M-V/def2-QZVPPD was 2.9 kJ/mol from the main method on average (4.2% of their free energies' mean size). In 189 reactions with no outer waters, ωB97M-V by Psi4 was 0.9 kJ/mol from the main method on average (1.3% of their free energies' mean size).", "runs": "The runs below include those on rival forms, whose warnings needn't apply to the forms that are used."}, "results": [{"model": "with 12 outer waters", "equation": "[Sc(HO₂)₂(H₂O)₄]⁺ + HO₂⁻ ⇌ [Sc(HO₂)₃(H₂O)₃] + H₂O", "known_error": "Against 553 binding constants that were measured, or follow from measured constants, ωB97M-V's values with 12 outer waters were 2.5 powers of ten off on average (50% of their mean size), with a mean error of +1.8. The other methods' average misses were: PBE0-D3(BJ) 3.3, r²SCAN-D4 2.9, CCSD(T) 2.5 (on 131). Between like-charged cases that differ only in the ion or the ligand, the 2741 changes were off by 67% of their measured mean size, and 92% of the 1754 of a power of ten or more had the right sign. Within one oxidation state, the 2708 changes were off by 67% of their measured mean size, and 92% of the 1736 of a power of ten or more had the right sign. The check of ωB97M-V, whose marks were 2 powers of ten, 50% and 85%, was missed. For the 172 with a ligand that we class, like this one, as binding by two donors, the mean error was +2.3, with a standard deviation of 1.8. For the 47 with this case's charges, the mean error was +0.0, with a standard deviation of 2.1. For the 7 with this ion, the mean error was +0.7, with a standard deviation of 2.4. Too few have this ligand to give an error for those.", "scatter": "Independent searches of one solute's outer waters scatter by about 6 kJ/mol, which here is a standard deviation of about 1.5 in the value.", "log₁₀ K of binding": {"ωB97M-V": 3.2, "PBE0-D3(BJ)": 2.9, "r²SCAN-D4": 2.4, "CCSD(T)": 3.8}, "agreement": "The 4 methods agree in sign, and span 1.4, or 44% of ωB97M-V's value. They share the structures and the model of the water, whose errors aren't in that spread."}, {"model": "with no outer waters", "equation": "[Sc(HO₂)₂(H₂O)₄]⁺ + HO₂⁻ ⇌ [Sc(HO₂)₃(H₂O)₃] + H₂O", "known_error": "Against 553 binding constants that were measured, or follow from measured constants, ωB97M-V's values with no outer waters were 9.3 powers of ten off on average (185% of their mean size), with a mean error of +9.3. The other methods' average misses were: PBE0-D3(BJ) 10.0, r²SCAN-D4 10.1, LC-ωPBE-D3(BJ) 10.4, CCSD(T) 9.1 (on 188). Between like-charged cases that differ only in the ion or the ligand, the 2741 changes were off by 121% of their measured mean size, and 93% of the 1754 of a power of ten or more had the right sign. Within one oxidation state, the 2708 changes were off by 120% of their measured mean size, and 93% of the 1736 of a power of ten or more had the right sign. The check of ωB97M-V, whose marks were 2 powers of ten, 50% and 85%, was missed. For the 172 with a ligand that we class, like this one, as binding by two donors, the mean error was +9.8, with a standard deviation of 4.6. For the 47 with this case's charges, the mean error was +7.4, with a standard deviation of 4.2. For the 7 with this ion, the mean error was +13.3, with a standard deviation of 3.9. Too few have this ligand to give an error for those.", "log₁₀ K of binding": {"ωB97M-V": 10.5, "PBE0-D3(BJ)": 10.6, "r²SCAN-D4": 11.7, "LC-ωPBE-D3(BJ)": 10.0, "CCSD(T)": 11.1}, "agreement": "The 5 methods agree in sign, and span 1.7, or 16% of ωB97M-V's value. They share the structures and the model of the water, whose errors aren't in that spread.", "in_another_continuum": {"ωB97M-V in C-PCM": 17.5}}], "free_energy's_parts_kJ_per_mol": {"ωB97M-V energy in a vacuum": -661.8, "ωB97M-V SMD solvation": 584.0, "B3LYP-D4 nuclear motion, with spin and symmetry": 18.1, "total with no outer waters": -59.8, "ωB97M-V change to the model with outer waters": 41.7, "total with 12 outer waters": -18.1}, "species": [{"species": "[Sc(HO₂)₂(H₂O)₄]⁺", "spin": "singlet", "coordination_number": 8, "shape": "distorted dodecahedral", "bonds_to_the_centre": [{"donor": "O of HO₂", "B3LYP-D4_lengths_Å": [2.028, 2.031], "ωB97M-V_bond_orders": [0.56, 0.55]}, {"donor": "OH of HO₂", "B3LYP-D4_lengths_Å": [2.239, 2.257], "ωB97M-V_bond_orders": [0.27, 0.26]}, {"donor": "H₂O", "B3LYP-D4_lengths_Å": [2.255, 2.263, 2.263, 2.267], "ωB97M-V_bond_orders": [0.29, 0.28, 0.28, 0.28]}], "ωB97M-V_charges_e": {"Sc": 1.38, "HO₂, on average": -0.52, "H₂O, on average": 0.16}, "the_ligands'_movable_protons_are_on": {"O, bound to the centre": 2}, "most_positive_proton": {"on": "O", "ωB97M-V_charge_e": 0.435, "B3LYP-D4_bond_length_Å": 0.971}, "ωB97M-V_levels_eV": {"highest filled": -9.979, "lowest empty": 0.439}, "ωB97M-V_dipole_D": 20.87, "ωB97M-V_SMD_solvation_energy_kJ_per_mol": -478.0, "CCSD_T1_diagnostic": 0.0177, "B3LYP-D4_zero_point_energy_kJ_per_mol": 346.4, "symmetry_number": 1.0, "searched": {"relaxations by the learned potential": 352, "constitutions ranked by DFT": 64, "forms that DFT began to relax": 10}, "other_forms": [{"form": "[Sc(HO₂)₂(H₂O)₃]⁺", "spin": "singlet", "shape": "pentagonal bipyramidal", "donors": {"O of HO₂": 2, "OH of HO₂": 2, "H₂O": 3}, "the_ligands'_movable_protons_are_on": {"O, bound to the centre": 2}, "free_energy_above_it_with_no_outer_waters_kJ_per_mol": {"ωB97M-V": 6.6, "PBE0-D3(BJ)": 1.1, "r²SCAN-D4": 8.4, "LC-ωPBE-D3(BJ)": 0.8}}], "its_clusters_with_outer_waters": [{"hydrogen_bonds_given_to_the_outer_waters": 10, "hydrogen_bonds_taken_from_them": 4, "ωB97M-V_charge_on_them_e": 0.43, "B3LYP-D4_bonds_to_the_centre_Å": {"O of HO₂": [2.051, 2.062], "OH of HO₂": [2.21, 2.244], "H₂O": [2.253, 2.256, 2.273, 2.288]}, "ωB97M-V_chemical_potential_less_that_with_no_outer_waters_kJ_per_mol": -24.2}]}, {"species": "HO₂⁻", "spin": "singlet", "the_ligands'_movable_protons_are_on": {"O": 1}, "most_positive_proton": {"on": "O", "ωB97M-V_charge_e": 0.394, "B3LYP-D4_bond_length_Å": 0.971}, "ωB97M-V_most_negative_donor's_charge_e": -0.85, "ωB97M-V_levels_eV": {"highest filled": -8.121, "lowest empty": 1.699}, "ωB97M-V_dipole_D": 3.72, "ωB97M-V_SMD_solvation_energy_kJ_per_mol": -365.7, "CCSD_T1_diagnostic": 0.021, "B3LYP-D4_zero_point_energy_kJ_per_mol": 34.9, "symmetry_number": 1, "searched": {"relaxations by the learned potential": 88, "constitutions ranked by DFT": 1, "forms that DFT began to relax": 3}, "its_clusters_with_outer_waters": [{"hydrogen_bonds_given_to_the_outer_waters": 1, "hydrogen_bonds_taken_from_them": 5, "ωB97M-V_charge_on_them_e": -0.4, "ωB97M-V_chemical_potential_less_that_with_no_outer_waters_kJ_per_mol": -34.4}, {"hydrogen_bonds_given_to_the_outer_waters": 1, "hydrogen_bonds_taken_from_them": 5, "ωB97M-V_charge_on_them_e": -0.4, "ωB97M-V_chemical_potential_less_that_with_no_outer_waters_kJ_per_mol": -32.3}, {"hydrogen_bonds_given_to_the_outer_waters": 1, "hydrogen_bonds_taken_from_them": 4, "ωB97M-V_charge_on_them_e": -0.36, "ωB97M-V_chemical_potential_less_that_with_no_outer_waters_kJ_per_mol": -36.6}]}, {"species": "[Sc(HO₂)₃(H₂O)₃]", "spin": "singlet", "coordination_number": 8, "shape": "distorted dodecahedral", "bonds_to_the_centre": [{"donor": "O of HO₂", "B3LYP-D4_lengths_Å": [2.049, 2.067, 2.107], "ωB97M-V_bond_orders": [0.52, 0.5, 0.5]}, {"donor": "OH of HO₂", "B3LYP-D4_lengths_Å": [2.275, 2.278], "ωB97M-V_bond_orders": [0.24, 0.24]}, {"donor": "H₂O", "B3LYP-D4_lengths_Å": [2.263, 2.29, 2.303], "ωB97M-V_bond_orders": [0.28, 0.26, 0.26]}], "ωB97M-V_charges_e": {"Sc": 1.33, "HO₂, on average": -0.58, "H₂O, on average": 0.13}, "the_ligands'_movable_protons_are_on": {"O, bound to the centre": 2, "O": 1}, "most_positive_proton": {"on": "O", "ωB97M-V_charge_e": 0.431, "B3LYP-D4_bond_length_Å": 0.97}, "ωB97M-V_levels_eV": {"highest filled": -9.329, "lowest empty": 0.603}, "ωB97M-V_dipole_D": 16.19, "ωB97M-V_SMD_solvation_energy_kJ_per_mol": -228.8, "CCSD_T1_diagnostic": 0.0174, "B3LYP-D4_zero_point_energy_kJ_per_mol": 325.8, "symmetry_number": 0.5, "searched": {"relaxations by the learned potential": 440, "constitutions ranked by DFT": 64, "forms that DFT began to relax": 12}, "other_forms": [{"form": "[Sc(HO₂)₃(H₂O)₂]", "spin": "singlet", "shape": "pentagonal bipyramidal", "donors": {"OH of HO₂": 2, "O of HO₂": 3, "H₂O": 2}, "the_ligands'_movable_protons_are_on": {"O, bound to the centre": 2, "O": 1}, "free_energy_above_it_with_no_outer_waters_kJ_per_mol": {"ωB97M-V": -0.5, "PBE0-D3(BJ)": -8.0, "r²SCAN-D4": 0.0, "LC-ωPBE-D3(BJ)": -7.4}}, {"form": "[Sc(HO₂)₃(H₂O)]", "spin": "singlet", "shape": "pentagonal bipyramidal", "donors": {"O of HO₂": 3, "OH of HO₂": 3, "H₂O": 1}, "the_ligands'_movable_protons_are_on": {"O, bound to the centre": 3}, "free_energy_above_it_with_no_outer_waters_kJ_per_mol": {"ωB97M-V": -4.0, "PBE0-D3(BJ)": -14.0, "r²SCAN-D4": -4.4, "LC-ωPBE-D3(BJ)": -13.5}}], "B3LYP-D4_harmonic_wavenumbers_cm⁻¹": "58 63 97 104 109 114 132 133 139 158 164 168 183 205 226 250 260 272 279 287 327 341 358 412 419 460 479 494 510 530 556 577 790 894 898 919 1266 1279 1288 1569 1578 1582 3421 3701 3706 3743 3746 3758 3803 3824 3834", "B3LYP-D4_atoms_Å": "Sc 0.000 0.000 0.000; O 1.773 -0.300 1.399; O 1.842 -0.896 0.061; O 0.552 1.975 -0.257; O 0.786 1.420 -1.595; O -1.021 -1.536 1.020; O -0.883 -2.852 0.403; O -0.875 0.961 1.885; O -1.997 0.667 -0.933; O -0.219 -1.438 -1.733; H 1.618 -1.062 1.987; H 0.070 1.800 -2.136; H -1.785 -3.210 0.464; H -1.372 0.349 2.452; H -1.470 1.712 1.732; H -2.343 1.519 -0.621; H -2.733 0.041 -0.840; H -0.534 -2.234 -1.240; H -0.901 -1.240 -2.394", "forms_compared_with_outer_waters": {"about": "Each is from its own search, and as DFT left it. Their free energies are by ωB97M-V and the learned potential's vibrations, and are unsure by about 10 kJ/mol. ", "forms": [{"form": "[Sc(HO₂)₃(H₂O)₃]", "spin": "singlet", "shape": "dodecahedral", "donors": {"OH of HO₂": 2, "O of HO₂": 3, "H₂O": 3}, "the_ligands'_movable_protons_are_on": {"O, bound to the centre": 2, "O": 1}, "free_energy_kJ_per_mol": 0}, {"form": "[Sc(HO₂)₃(H₂O)]", "spin": "singlet", "shape": "pentagonal bipyramidal", "donors": {"O of HO₂": 3, "OH of HO₂": 3, "H₂O": 1}, "the_ligands'_movable_protons_are_on": {"O, bound to the centre": 3}, "free_energy_kJ_per_mol": 3}]}, "its_clusters_with_outer_waters": [{"hydrogen_bonds_given_to_the_outer_waters": 8, "hydrogen_bonds_taken_from_them": 6, "ωB97M-V_charge_on_them_e": 0.13, "B3LYP-D4_bonds_to_the_centre_Å": {"O of HO₂": [2.05, 2.081, 2.169], "OH of HO₂": [2.254, 2.271], "H₂O": [2.239, 2.286, 2.318]}, "ωB97M-V_chemical_potential_less_that_with_no_outer_waters_kJ_per_mol": -26.0}], "the_first_cluster's_B3LYP-D4_atoms_Å": "Sc 0.000 0.000 0.000; O 1.455 -0.425 1.668; O 1.887 -0.740 0.308; O 0.508 2.016 -0.086; O 0.992 1.514 -1.371; O -1.152 -1.736 0.606; O -0.509 -2.986 0.243; O -1.158 0.824 1.790; O -1.922 0.705 -1.087; O 0.162 -1.304 -1.813; H 1.277 -1.330 2.083; H 0.354 1.855 -2.052; H -1.237 -3.663 0.364; H -1.690 0.187 2.320; H -1.727 1.590 1.605; H -2.239 1.530 -0.652; H -2.644 0.036 -1.026; H -0.081 -2.196 -1.497; H -0.334 -1.142 -2.663; O 0.913 -2.828 2.600; H 1.739 -3.366 2.568; H 0.422 -3.071 1.781; O 3.303 -4.181 2.243; H 3.290 -3.868 1.302; H 3.224 -5.146 2.192; O -0.892 1.917 -3.290; H -1.491 1.534 -2.608; H -1.295 2.754 -3.563; O -4.890 -0.913 1.659; H -4.084 -1.065 2.210; H -5.109 0.022 1.787; O -1.938 3.106 0.184; H -0.984 2.935 -0.025; H -2.165 3.952 -0.227; O -1.106 -0.804 -4.130; H -1.043 0.172 -4.113; H -2.053 -1.001 -3.925; O -2.446 -1.362 2.834; H -1.908 -1.714 2.063; H -2.139 -1.822 3.629; O -3.493 -1.498 -0.634; H -4.091 -1.232 0.108; H -2.617 -1.690 -0.185; O -3.684 -1.461 -3.417; H -4.344 -0.802 -3.678; H -3.679 -1.441 -2.434; O -2.350 -4.881 0.589; H -3.143 -4.664 0.036; H -2.674 -4.896 1.503; O 3.080 -3.076 -0.244; H 2.441 -3.577 -0.771; H 2.603 -2.235 0.000; O -4.434 -4.070 -0.970; H -4.144 -3.126 -0.944; H -4.332 -4.341 -1.895"}], "run_times": ["a search by a learned potential (OrbMol-v2, with a cheap continuum), with single points and forces by B3LYP-D4 in C-PCM water in PySCF, 2 runs (25 atoms): 476 to 802 s each on 8 vCPUs (AMD EPYC, Intel Xeon).", "relaxation of the likeliest forms by B3LYP-D4 in C-PCM water, in PySCF, 5 runs (19 to 25 atoms): 160 to 770 s each on 8 vCPUs (AMD EPYC, Intel Xeon).", "a search by a learned potential (OrbMol-v2, with a cheap continuum), with single points by B3LYP-D4 in C-PCM water in PySCF, 2 runs (3 atoms): 18 to 51 s each on 8 vCPUs (AMD EPYC).", "relaxation of the likeliest forms by B3LYP-D4 in C-PCM water, in PySCF, 2 runs (3 atoms): 17 to 31 s each on 4 vCPUs (AMD EPYC).", "vibrations by B3LYP-D4 in C-PCM water, in PySCF, 2 runs (3 atoms): 5 to 7 s each on 4 vCPUs (AMD EPYC).", "def2-TZVPD single points in PySCF, in four functionals in SMD water, and in ωB97M-V also in C-PCM and a vacuum, 15 runs (3 to 25 atoms): 11 to 1,229 s each on 4 vCPUs (AMD EPYC, Intel Xeon).", "vibrations by B3LYP-D4 in C-PCM water, in PySCF, 6 runs (13 to 19 atoms): 86 to 550 s each on 16 vCPUs (AMD EPYC, Intel Xeon).", "a search of outer waters by a learned potential (OrbMol-v2, with a cheap continuum), 6 runs (39 to 55 atoms): 526 to 992 s each on 32 vCPUs (AMD EPYC).", "relaxation with outer waters by B3LYP-D4 in C-PCM water, in PySCF, 6 runs (39 to 55 atoms): 289 to 1,083 s each on 16 vCPUs (AMD EPYC, Intel Xeon).", "vibrations with outer waters by B3LYP-D4 in C-PCM water, in PySCF, 7 runs (39 to 55 atoms): 663 to 2,784 s each on 32 vCPUs (AMD EPYC).", "def2-TZVPD single points in PySCF, in three functionals in SMD water, 2 runs (55 atoms): 784 to 797 s each on 32 vCPUs (AMD EPYC, Intel Xeon).", "def2-TZVPD single points in PySCF, in three functionals in SMD water, 3 runs (39 atoms): 1,070 to 1,214 s each on 8 vCPUs (AMD EPYC).", "a search by a learned potential (OrbMol-v2, with a cheap continuum), with single points and forces by B3LYP-D4 in C-PCM water in PySCF, 2 runs (25 atoms): 495 to 591 s each on 16 vCPUs (AMD EPYC).", "def2-TZVPD single points in PySCF, in three functionals in SMD water (49 atoms): 1,052 s on 16 vCPUs (AMD EPYC)."]}